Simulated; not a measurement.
{"formula": "MgCoGe2", "space_group": "Cmcm", "property": "optical response and colour of a metal", "method": {"name": "r²SCAN", "program": "dft", "known_error": "In our tests on 21 metals, its reflectance near 633 nm missed the measured one by 4 percentage points in the median, but by 19 to 28 in copper, TiN and AuAl₂, and in an earlier test by 38 in VN."}, "notes": ["The spectrum is that of independent particles, without local fields or spin–orbit coupling. The free electrons' damping isn't calculated, but taken as 0.1 eV. The transitions between bands are smeared by 0.1 eV, and their lifetimes, which would smooth peaks and dips, are left out.", "A reflectance is a flat surface's at normal incidence, and the colour is that of its mirror reflection in daylight. They and ε are means over polarisations. The film is free-standing and has that mean ε, and the sunlight is AM1.5G. The sphere is far smaller than the wavelength, and a value for a range is a mean over photon energy. The dip is the lowest clear local minimum from 390 to 750 nm, and its place is only rough.", "The lowest plasmon is taken as the first energy at which ε₁ rises through zero with an ε₂ under 2, or under 5 if that zero is sharp. The strongest peak of energy loss can lie far higher. Over 8 eV ε₁ often grazes zero, so the plasmon can be many eV wide, and another zero could have counted. Its energy hasn't been tested against measurement.", "The remaining notes are on the crystal's structure and ground state.", "r²SCAN puts the magnetic metals Cr, Fe and Co too low in energy beside many of their compounds, so one that has been made can seem unstable, most of all where that element is among its competing phases."], "structure": {"cell": {"a": 3.641, "b": 9.208, "c": 7.182}, "sites": [["Mg", "4c", 0, 0.0626, 0.25], ["Co", "4c", 0, 0.7827, 0.25], ["Ge", "8f", 0, 0.3528, 0.0446]], "relaxed_in": "r²SCAN", "starting_structure": "a calculated one from the Alexandria database"}, "values": {"unscreened_plasma_energy_of_free_electrons_eV": 4.01, "least_unscreened_plasma_energy_over_polarisations_eV": 3.49, "polarisation_of_plasmon_and_onset": "along c", "lowest_plasmon_eV": 17.74, "interband_onset_eV": null, "reflectance_percent": {"450 nm": 52, "550 nm": 51, "633 nm": 53, "650 nm": 54}, "permittivity_at_633_nm": {"ε1": 6.6, "ε2": 25}, "dip_in_reflectance": {"wavelength_nm": 500, "reflectance_percent": 49}, "interband_ε2": {"0.5 eV": 38, "0.75 eV": 19, "1 eV": 13, "1.25 eV": 21, "1.5 eV": 26, "2 eV": 24, "3 eV": 21, "5 eV": 12}, "colour_CIELAB": {"L*": 77, "a*": 3, "b*": -1, "C*": 3}, "sunlight_absorbed_by_an_opaque_piece_percent": 46, "daylight_through_a_10_nm_film_percent": 20, "width_of_hyperbolic_range_eV": 0.02, "absorption_of_a_small_sphere_in_water_um2_per_um3": {"400 to 700 nm": 10, "700 to 1350 nm": 4.5}, "mean_interband_ε2_from_800_to_2500_nm": 21}, "ground_state": {"method": "r²SCAN", "program": "dft", "energy_above_hull_meV_per_atom": 63, "magnetic_order": "none"}, "notes_on_the_results": {"notes": ["The free electrons' plasma energy is 4.01 eV (4.2 along a, 3.5 along b and 4.3 along c). The plasmon is given for light polarised along c, where the crystal conducts best. That polarisation's ε₁ first rises through zero at 1.12 eV, but with an ε₂ of 14 that is too damped to count as a plasmon. The lowest zero that is sharp, or has little loss, is the plasmon at 17.74 eV.", "Up to 8 eV, the mean ε₂ of the transitions between bands has a local peak of 26 at 1.8 eV. For light polarised along c, the ε₂ of the transitions between bands is already over 1 at 0.3 eV, the lowest energy that is looked at, so no onset is given. A clear window, in which it stays under 1 just above the plasmon, is looked for only where the plasmon lies under 5 eV.", "At 633 nm, depending on the polarisation, it reflects 55% along a, 55% along b and 50% along c, a contrast of 5 points.", "The absorption of a small sphere of it in water has no strong, clear peak between 0.5 and 5 eV, but rises to 44 μm² per μm³ by 5 eV. The sphere's plasmon needs ε₁ near −3.5 and a small ε₂.", "From 3.13 eV to 4.41 eV, ε₁ is negative for one polarisation and positive for another, and that is the widest of several such stretches. But to count as hyperbolic it has to be larger in size than ε₂ in both, and no such range is 0.05 eV wide. Within that stretch it comes nearest at 3.52 eV, where ε is −2.6 + 17i along a, −3.3 + 19i along b and 3.5 + 17i along c."]}, "run_times": {"this_property": ["r²SCAN single point with independent-particle optics (8 atoms, 480 k-points, 240-point k-mesh for the optics, 104 bands, k·p interpolation between the k-points): 94 s on 4 vCPUs (AMD EPYC)."]}}